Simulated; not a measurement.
{"formula": "As2Te3", "space_group": "C2/m", "property": "relaxed structure and ground state", "method": {"name": "LAK", "program": "VASP 6.6.1", "in_general": "The crystal is relaxed with density functional theory in VASP, a plane-wave PAW code, using LAK, a meta-GGA functional, with spin. DFT starts from a learned potential's guess (PET-MAD or PET-OMat) where that lies near the starting structure, and from the starting structure too where the guess goes far. A few collinear magnetic orders are tried wherever a moment survives, and the relaxation keeps the starting symmetry unless such an order lowers it. All this is at 0 K, for perfectly ordered crystals, without zero-point energy, spin–orbit coupling, a Hubbard U or long-range dispersion forces. VASP gives the energies, forces and stresses, and our own optimiser moves the atoms and the cell, with the stress corrected for the finite cutoff.", "caveats": ["Spin–orbit coupling, which is left out, may narrow or close this gap. In our tests on 257 tellurides, pooled over methods from PBE and r²SCAN to hybrids and G₀W₀, it took 0.2 eV off the gap in the median, and up to 0.6."]}, "structure": {"cell": {"a": 15.467, "b": 4.08, "c": 10.736, "beta": 92.94}, "sites": [["As", "4i", 0.113, 0, 0.4149], ["As", "4i", 0.2914, 0, 0.8628], ["Te", "4i", 0.136, 0, 0.9715], ["Te", "4i", 0.2681, 0, 0.3226], ["Te", "4i", 0.4648, 0, 0.7177]], "relaxed_in": "LAK", "starting_structure": "a measured one from the Crystallography Open Database", "before_relaxation": {"space_group": "C2/m", "cell": {"a": 14.337, "b": 4.015, "c": 9.887, "beta": 95.06}, "sites": [["As", "4i", 0.1129, 0, 0.4404], ["As", "4i", 0.299, 0, 0.8592], ["Te", "4i", 0.1253, 0, 0.9637], ["Te", "4i", 0.278, 0, 0.3406], ["Te", "4i", 0.4711, 0, 0.7116]]}}, "values": {"volume_Å3_per_atom": 33.83, "density_g_per_cm3": 5.23, "formation_energy_eV_per_atom": 0.063, "band_gap_eV": 0.27, "least_direct_gap_eV": 0.54, "magnetic_order": "none"}, "measured": ["Measured at 300 K: a = 14.337 Å, b = 4.015 Å, c = 9.887 Å and β = 95.06° (Morin et al., Inorganic Chemistry 54, 9936, 2015; COD 9017478). The relaxed volume is 19.4% larger. In the measured cell, the relaxed fractional coordinates put every atom within 0.26 Å of its measured place."], "notes_on_the_results": {"notes": ["Relaxed As₂Te₃: space group C2/m, 10 atoms in the primitive cell, 33.83 Å³ per atom, 5.23 g/cm³", "Neighbours: As1 has 3 Te (1 at 2.64 and 2 at 2.73 Å). As2 has 6 Te at 2.73 to 3.17 Å. Te1 has 3 As (1 at 2.73 and 2 at 2.90 Å). Te2 has 3 As (1 at 2.64 and 2 at 2.96 Å). Te3 has 3 As (2 at 2.73 and 1 at 3.17 Å, the nearest two 97° apart).", "The strongest bonds, judged by their lengths, form chains, and the shortest contact between those is As–Te at 3.87 Å.", "DFT ends in this structure both from the starting structure and from a learned potential's guess.", "Formation energy: 0.063 eV per atom, from grey As (space group R-3m) and trigonal Te (space group P3_121).", "Magnetism: no moments survive from a start with parallel spins.", "Band gap (LAK): 0.27 eV, indirect, from a point near k = (0.11, 0.15, −0.01) to a point near k = (0.08, 0, 0.36). The least direct gap is 0.54 eV, at a point near k = (0.09, 0, 0.33). Spin–orbit coupling, which is left out, may narrow or close this gap. In our tests on 257 tellurides, pooled over methods from PBE and r²SCAN to hybrids and G₀W₀, it took 0.2 eV off the gap in the median, and up to 0.6. Here k is in the reciprocal axes of the conventional cell."]}, "run_times": {"this_calculation": ["VASP, LAK single point, 2 runs (10 atoms, 25 k-points, spin-polarised, light settings): 4.5 to 5.3 min each on 4 vCPUs (Intel Xeon).", "The learned potential PET-OMat, finite-difference Hessian to precondition DFT's relaxation, 4 runs (10 atoms): 8 to 10 s each on 4 vCPUs, summing to 35 s.", "VASP, LAK relaxation, 4 runs (10 atoms): from 3.9 min (25 k-points, 6 steps) to 11 min (40 k-points, 10 steps) on 16 vCPUs (AMD EPYC), summing to 26 min.", "VASP, LAK single point with band energies (10 atoms, 80 k-points, bands at 248 k-points): 9.2 min on 16 vCPUs (Intel Xeon).", "Together these used 10 vCPU-hours."]}}